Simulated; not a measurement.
{"formula": "Zr3N2", "space_group": "R-3m", "property": "electric field gradients and quadrupole couplings", "method": {"name": "r²SCAN", "program": "dft", "known_error": "In our tests on 74 crystals, 83 quadrupole couplings of various elements lay typically 10% from the measured ones, and within 25% four times in five, though small ones can be far off."}, "notes": ["The gradients are for atoms at rest. Vzz is the tensor's principal value of largest size. A coupling is the size of eQVzz/h, for the isotope's tabulated quadrupole moment Q (Stone, IAEA, INDC(NDS)-0833, 2021). A site's number counts its element's sites in the structure's order."], "caution": "Some of these results are doubtful; see the notes after them.", "structure": {"cell": {"a": 3.266, "c": 23.648}, "sites": [["Zr", "3a", 0, 0, 0], ["Zr", "6c", 0, 0, 0.2222], ["N", "6c", 0, 0, 0.3885]], "relaxed_in": "r²SCAN", "starting_structure": "a calculated one from the Alexandria database"}, "values": {"sites": {"Zr1": {"Vzz_1e21_V_per_m2": -0.47, "asymmetry": 0.0, "isotope": "91Zr", "quadrupole_coupling_size_MHz": 2.0, "highest_NQR_line_MHz": 0.6}, "Zr2": {"Vzz_1e21_V_per_m2": -0.46, "asymmetry": 0.0, "isotope": "91Zr", "quadrupole_coupling_size_MHz": 1.96, "highest_NQR_line_MHz": 0.588}, "N": {"Vzz_1e21_V_per_m2": -0.49, "asymmetry": 0.0, "Vzz_axis": "along c", "isotope": "14N", "quadrupole_coupling_size_MHz": 0.243, "highest_NQR_line_MHz": 0.182}}}, "ground_state": {"method": "r²SCAN", "program": "dft", "energy_above_hull_meV_per_atom": 14, "magnetic_order": "none"}, "notes_on_the_results": {"notes": ["By Löwdin's projections, N's p orbital along the axis of Vzz holds 1.42 electrons, and the two across it 1.41 each on average. These counts move charge from anions to cations, so they compare only between sites with like neighbours, and to about 0.03 electron. In our tests an imbalance of under 0.2 electron followed the gradient poorly.", "At Zr1 and Zr2, a coarser mesh of k-points may change the gradient by up to a quarter, or by 0.04 × 10²¹ V/m² where it is small."]}, "run_times": {"this_property": ["r²SCAN single point with electric field gradients (5 atoms, 6,272 k-points): 11 s on 16 vCPUs (AMD EPYC).", "r²SCAN single point with electric field gradients (5 atoms, 3,200 k-points): 13 s on 4 vCPUs (AMD EPYC).", "r²SCAN single point (5 atoms, 1,350 k-points): 10 s on 4 vCPUs (AMD EPYC).", "Together these used 4.5 vCPU-minutes."]}}